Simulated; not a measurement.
{"formula": "Ca3MgIn", "space_group": "Cmcm", "property": "surface energy and work function", "of": {"face": "(1 1 0)", "termination": "Ca, with Mg at 0.48 Å, Ca at 0.97 Å and In at 1.46 Å beneath it as cut"}, "method": {"name": "r²SCAN on a slab", "program": "dft", "known_error": "In our r²SCAN tests, work functions were 0.2 eV too low on average and up to 0.7 (37 faces of 16 crystals), and five elements' mean surface energies within 21% of measurement; compounds' are untested."}, "notes": ["The surface stress is rough: in our test on one face of a metal, it went from 0.8 to 1.9 N/m with the mesh and the thickness.", "The slab is bare and stoichiometric. A learned potential (PET-OMat) chose its cut and starting positions, from which r²SCAN relaxed it. A reconstruction may have been missed, and no other thickness was tried."], "structure": {"cell": {"a": 5.508, "b": 20.999, "c": 5.508}, "sites": [["Ca", "4c", 0, 0.0682, 0.25], ["Ca", "4c", 0, 0.2499, 0.25], ["Ca", "4c", 0, 0.4324, 0.25], ["Mg", "4c", 0, 0.6576, 0.25], ["In", "4c", 0, 0.8418, 0.25]], "relaxed_in": "r²SCAN", "starting_structure": "a calculated one from the Alexandria database", "slab": {"atoms": 30, "thickness_A": 16.0, "surface_cell": {"a": 5.51, "b": 10.85, "gamma": 90.0}}}, "values": {"surface_energy_J_per_m2": 0.71, "work_function_eV": 3.02, "tensile_surface_stress_averaged_over_directions_N_per_m": 0.5, "outer_atoms_move_out_from_slab_middle_A": {"Ca": -0.01}}, "ground_state": {"method": "r²SCAN", "program": "dft", "energy_above_hull_meV_per_atom": 47, "magnetic_order": "none"}, "notes_on_the_results": {"notes": ["The cut breaks 16.7 Ca–Ca (3.89 to 3.96 Å), 6.7 Ca–In (3.35 to 3.36 Å) and 6.7 Ca–Mg (3.33 to 3.37 Å) bonds per nm², for the two new faces together.", "Another cut of this face gives 0.68 J/m²."]}, "run_times": {"this_property": ["The learned potential PET-OMat, first guess at the structure, which DFT may not use (10 atoms): 8 s on 4 vCPUs (AMD EPYC).", "The learned potential PET-OMat, screening and relaxations of candidate slabs, 3 runs (at most 112 atoms): from 21 s (1 face) to 3.6 min (14 faces) on 16 vCPUs (AMD EPYC), summing to 4.8 min.", "r²SCAN relaxation in a fixed cell, 4 runs (cell with vacuum): from 16 s (10 atoms, 49 k-points, 3 steps) to 92 s (30 atoms, 28 k-points, 4 steps) on 16 vCPUs (Intel Xeon), summing to 4.3 min.", "r²SCAN single point (10 atoms, 100 k-points, cell with vacuum): 54 s on 4 vCPUs (Intel Xeon).", "r²SCAN single point, 6 runs: from 23 s (10 atoms, 600 k-points) to 97 s (30 atoms, 50 k-points, cell with vacuum) on 16 vCPUs, summing to 4.9 min.", "Together these used 3.8 vCPU-hours.", "These runs were for 4 cuts of its faces together."]}}